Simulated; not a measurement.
{"formula": "BaWO4", "space_group": "I4_1/a", "property": "the elastic constants, and the bulk, shear and Young's moduli", "method": {"name": "small strains, starting from the crystal as relaxed in r²SCAN+D3", "program": "our DFT code", "run_in": "r²SCAN+D3", "as_run": ["Our DFT code strained the relaxed crystal, in r²SCAN+D3."], "in_general": "The cell is strained slightly along each independent direction, its atoms are relaxed, and the elastic constants are read from the stresses, in the ground state's own method and magnetic order. The moduli are Hill's means for a dense polycrystal at 0 K. They say how a perfect crystal gives at first, and nothing of when it yields or breaks. Our DFT code, VASP or ABINIT gives the forces and stresses, and our own scripts fit the constants to them. Outside our DFT code they also relax the atoms, and they correct VASP's stress for its cutoff."}, "notes": ["Our DFT code strained the relaxed crystal, in r²SCAN+D3."], "structure": {"origin_choice": 2, "cell": {"a": 5.623, "c": 12.616}, "sites": [["Ba", "4a", 0, 0.25, 0.125], ["W", "4b", 0, 0.25, 0.625], ["O", "16f", 0.1267, 0.0196, 0.704]], "relaxed_in": "r²SCAN+D3", "starting_structure": "a calculated one from the Materials Project"}, "values": {"bulk_modulus_in_GPa": 66, "shear_modulus_in_GPa": 27, "Young's_modulus_in_GPa": 71}, "notes_on_the_results": {"notes": ["Elastic constants in GPa (atoms relaxed under strains of about 1%, x along a and y in the plane of a and b): C₁₁ = 102, C₁₂ = 60.9, C₁₃ = 46.0, C₃₃ = 87.4, C₄₄ = 29.4, C₆₆ = 38.3, C₁₆ = −12.0.", "A polycrystal, by Hill's mean: bulk modulus 65.8 GPa, shear modulus 26.9 GPa, Young's modulus 71.1 GPa, Poisson's ratio 0.32."]}, "run_times": {"this_calculation": ["Our DFT code, r²SCAN+D3 relaxation in a fixed cell for the elastic constants, 5 runs (12 atoms, 5×5×5 k-mesh): from 8 s (3 steps) to 27 s (6 steps) on 16 vCPUs (AMD EPYC), summing to 1.7 min."]}}